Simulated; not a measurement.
{"formula": "Ca12PtZn6", "space_group": "Im-3", "property": "Bader charges", "method": {"name": "r²SCAN, with Bader's analysis of the density", "program": "our DFT code", "known_error": "In our tests on over 100 crystals, our DFT code's and VASP's mean charges of an element differed by 0.01 e in the median, and by about 0.3 e at most, in perchlorates, where our DFT code's match a calculation with all the electrons."}, "notes": ["A Bader charge is not an oxidation state: in a salt it's usually smaller, and in an alloy it also counts how the atoms share the space.", "Our own script averages the atoms' charges, and gives any maximum of the density on a bond between two like atoms of a non-metal or metalloid to those atoms.", "Electrons between the atoms, as in an electride, count as an atom's unless the density has a maximum there.", "The values leave out spin–orbit coupling."], "values": {"mean_charges_e": {"Ca": 1.19, "Pt": -3.86, "Zn": -1.75}, "mean_basin_volumes_Å3": {"Ca": 18.6, "Pt": 76.0, "Zn": 41.3}}, "structure": {"cell": {"a": 10.306}, "sites": [["Ca", "24g", 0, 0.1813, 0.2867], ["Pt", "2a", 0, 0, 0], ["Zn", "12e", 0.1228, 0, 0.5]], "relaxed_in": "r²SCAN", "starting_structure": "a calculated one from the Alexandria database"}, "ground_state": {"method": "r²SCAN", "program": "our DFT code", "energy_above_hull_meV_per_atom": 104, "magnetic_order": "none"}, "run_times": {"this_property": ["Our DFT code, r²SCAN single point with Bader charges (19 atoms, 6×6×6 k-mesh): 21 s on 16 vCPUs (Intel Xeon)."]}}